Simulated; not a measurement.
{"formula": "Tl2Mn(H2P2O7)2·2H2O", "space_group": "P-1", "property": "lattice thermal conductivity", "of": {"temperature_K": 300}, "method": {"name": "the phonons' Boltzmann equation with three-phonon, four-phonon and isotope scattering but none by spins, and wave-like tunnelling between branches, on forces from r²SCAN+U", "program": "The DFT code, phono3py 4.13 and FourPhonon 1.3, with our own scripts for the force constants", "known_error": "In our tests near 300 K, some in PBEsol, crystals that were too anharmonic for this method or had imaginary modes came out at 0.3 to 4 times the measured value."}, "notes": ["The crystal is taken as perfectly ordered, and any mixing of its elements on one kind of site, as in a solid solution, would usually lower the conductivity, and greatly if their masses differ widely.", "The forces are those of the ferromagnetic state that was calculated, at 0 K. Heat that the spins carry is left out, and so is their scattering of phonons. That scattering would lower the lattice's part, above all where the spins are disordered. In our test at 300 K, MnF₂, MnO and MnTe, and NiO and Fe₂O₃ with a U, came out at 0.7 to 1.4 times their measured conductivities, but Cr₂O₃ at 3.4 times.", "Wavevectors q are in the reciprocal axes of the conventional cell.", "The vibrations are calculated without spin–orbit coupling, which can shift them with such heavy atoms.", "The remaining notes are on the crystal's structure and ground state.", "In our tests on oxides of divalent Mn or Ni, the gap in r²SCAN with a U was mostly too narrow, by up to 1.8 eV.", "With spin–orbit coupling a gap in r²SCAN+U is usually too narrow, so it needn't be nearer the real one than the gap without.", "r²SCAN+U can choose the wrong magnetic order, or give one to a crystal that really has none."], "caution": "Some of these results are doubtful; see the notes after them.", "values": {"conductivity_W_per_m_K": null}, "structure": {"cell": {"a": 6.931, "b": 7.542, "c": 7.749, "alpha": 80.22, "beta": 72.51, "gamma": 84.37}, "sites": [["Tl", "2i", 0.3914, 0.7667, 0.2017], ["Mn", "1a", 0, 0, 0], ["H", "2i", 0.1104, 0.3254, 0.7804], ["H", "2i", 0.1249, 0.1936, 0.6383], ["H", "2i", 0.2376, 0.4542, 0.034], ["H", "2i", 0.4433, 0.2376, 0.4175], ["P", "2i", 0.1697, 0.2292, 0.2579], ["P", "2i", 0.2489, 0.6884, 0.7466], ["O", "2i", 0.0527, 0.2183, 0.7626], ["O", "2i", 0.0695, 0.7377, 0.6504], ["O", "2i", 0.2016, 0.1063, 0.1163], ["O", "2i", 0.2256, 0.4958, 0.8409], ["O", "2i", 0.2538, 0.1624, 0.4156], ["O", "2i", 0.2465, 0.8245, 0.8682], ["O", "2i", 0.2539, 0.4181, 0.1631], ["O", "2i", 0.4344, 0.7036, 0.5722]], "relaxed_in": "r²SCAN+U (U = 1.7 eV on Mn)", "starting_structure": "a calculated one from the Materials Project"}, "ground_state": {"method": "r²SCAN+U", "program": "dft", "energy_above_hull_meV_per_atom": 0, "magnetic_order": "ferromagnetic", "kind_of_order_is_decided_in_this_method": false}, "notes_on_the_results": {"notes": ["The conductivity isn't settled, since the calculation gives its phonons a mean width of 10.4% of their frequencies, which is too wide for the method, whose limit is 8%. That width may be the method's error, since the crystal has stiff bonds, with phonons up to 3440 cm⁻¹, and where such bonds swing, as in a molecular ion, this method can overstate four-phonon scattering. Without four-phonon scattering, whose calculated rates are unsure once they are so high, the mean width would be 4.5%. The fitted force constants give no imaginary phonon.", "The solution itself came to 0.87 W/(m K), as a mean over directions. That and the figures below may be far off, and count as no values. In our tests, crystals that were too anharmonic mostly came out at 0.4 to 0.9 times their measured conductivities, but CuI at 4 times. The force constants were fitted to the forces in 142 randomly displaced supercells, with Born charges found by perturbation theory with PBEsol+U, on the crystal as relaxed in that, with a U of 3.9 eV on Mn.", "By direction, the solution came to 0.96 W/(m K) along a, 0.82 along b and 0.98 along c, and its principal values are 0.66, 0.82 and 1.15. The lowest lies 36° from the normal to a and c.", "The heat capacity is 1.89 MJ/(m³ K). In displacements as large as classical thermal motion's, the cubic forces are 15% of the harmonic ones. The strongest bonds set that figure, which says little of a loosely held atom. Over all the modes, most of which carry little heat, the phonons' widths are on average 10.4% of their frequencies, and would be 4.5% without four-phonon scattering. Four-phonon collisions make 26% of the scattering of those that carry the heat.", "Half of the heat is carried by phonons below 32 cm⁻¹, and nine tenths below 351, in a spectrum that reaches 3440 and whose widest gap runs from 1663 to 2529. Half is carried by free paths of over 2.1 nm, in modes that hold 2.0% of the heat capacity. Half is carried by phonons that are faster than 1.2 km/s, and half by those that live longer than 2.8 ps. These medians follow whichever modes still carry the heat, so more scattering can raise them.", "By frequency, in steps of 50 cm⁻¹ from zero, the shares of the heat are 57, 14, 7, 5, 3, 2, 4, 2, 3 and 2%, with 3% above 500. By branch, counted from the lowest at each wavevector, the first 6 carry 24, 20, 5, 4, 2 and 1%, and the other 87 together 44%.", "These are the 8 modes with the largest shares of the heat on this mesh of 175 wavevectors, each with its number of equivalent wavevectors, its frequency, speed and lifetime, and their joint share: branch 1 at q = (0, 1/5, 0), ×2, 10 cm⁻¹, 2.7 km/s, 7.2 ps, 4.7%; branch 2 at q = (0, 1/5, 0), ×2, 13 cm⁻¹, 1.4 km/s, 22 ps, 4.0%; branch 2 at q = (1/7, 0, 0), ×2, 12 cm⁻¹, 2.0 km/s, 12 ps, 3.1%; branch 1 at q = (1/7, 1/5, 0), ×2, 16 cm⁻¹, 1.5 km/s, 13 ps, 2.1%; branch 1 at q = (0, 0, 1/5), ×2, 10 cm⁻¹, 1.0 km/s, 23 ps, 2.1%; branch 1 at q = (0, 1/5, 1/5), ×2, 15 cm⁻¹, 1.9 km/s, 6.6 ps, 1.8%; branch 1 at q = (1/7, −1/5, 0), ×2, 16 cm⁻¹, 1.4 km/s, 12 ps, 1.7%; branch 1 at q = (1/7, 0, 1/5), ×2, 14 cm⁻¹, 1.4 km/s, 11 ps, 1.6%. The modes nearest Γ also stand for the longer waves that the mesh misses, so their shares, and those of the lowest frequencies, depend on the mesh. The four-phonon rates are sampled at random, so the lifetime and share of a mode that is scattered mostly that way can be far off.", "It would be 15% higher without four-phonon scattering, the same with one isotope of each element, and the same by relaxation times. Tunnelling between modes gives 68% of it, or 0.59 W/(m K), which is left out of the shares of the heat above. Our own correction for the longest sound waves, which phono3py's mesh samples poorly, gives 5% of the conductivity. In grains of 100 nm, whose walls scatter every phonon, it is 0.85 W/(m K), or 98% as much. That includes 0.59 W/(m K) of tunnelling, which was calculated again with the walls' scattering added to the modes' widths. Of the heat in those grains, tunnelling aside, half is carried below 38 cm⁻¹ and nine tenths below 369, and the lowest three branches carry 45%. With tunnelling, the conductivity within such a grain is 0.94 W/(m K) along a, 0.79 along b and 0.97 along c. Tunnelling isn't calculated again for the mean values without four-phonon scattering and with one isotope of each element, but is held at 0.59 W/(m K).", "By the fitted force constants, the lowest optical mode at Γ is 29 cm⁻¹, with 98% of its kinetic energy on Tl; and the lowest mode of the waves that double the cell, at q = (0, 0, 1/2), is 16 cm⁻¹, moving the atoms mostly along a, with 56% of its kinetic energy on Tl, 25% on O and 12% on P. Under 40 cm⁻¹ the fit can be off by tens of cm⁻¹, and can hide a weak instability. A mode can be low because its atoms are heavy, so these shares needn't show which atom is held most loosely.", "At 300 K its phonons are strongly damped. Heat then also shifts their frequencies, which is left out, and can change the value by a third or more. The widths and the four-phonon share may be too high, and the conductivity too low, since the crystal has stiff bonds, with phonons up to 3440 cm⁻¹, and where such bonds swing, as in a molecular ion, this method can overstate four-phonon scattering. Hydrogen's zero-point motion is large, and its effect on the force constants is left out. In our test, r²SCAN gave LiH 1.5 times its measured conductivity, and NaH 3 times a pressed pellet's.", "A separate calculation of its harmonic spectrum, by frozen waves, found no imaginary mode at its own wavevectors.", "The remaining notes are on the crystal's structure and ground state.", "The magnetic order is undecided, since the lowest states are too close to rank with confidence."]}, "run_times": {"this_property": ["Drawing of randomly displaced supercells: 5 s on 4 vCPUs (AMD EPYC).", "r²SCAN+U single point, 146 runs (spin-polarised): from 8 s (93 atoms, 4 k-points) to 63 s (155 atoms, 2×2×2 k-mesh) on 16 vCPUs (AMD EPYC), summing to 55 min.", "PBEsol+U single point (31 atoms, 36 k-points, spin-polarised): 12 s on 16 vCPUs (AMD EPYC).", "PBEsol+U relaxation, 2 runs (31 atoms, spin-polarised): 31 s (120 k-points, 2 steps) and 42 s (36 k-points, 14 steps) on 16 vCPUs (AMD EPYC).", "PBEsol+U single point with band energies, 4 runs (31 atoms, 120 k-points, spin-polarised): from 27 s (bands at 15 k-points) to 46 s (bands at 107 k-points) on 16 vCPUs (AMD EPYC), summing to 2.5 min.", "PBEsol+U DFPT permittivity and Born charges with their ground state (31 atoms, 36 k-points, further k-points of its own for the field's response, spin-polarised): 61 s on 16 vCPUs (AMD EPYC).", "phono3py and FourPhonon, phonon Boltzmann transport with three-phonon scattering and randomly sampled four-phonon processes, after a fit of force constants to given forces (31 atoms, 175 three-phonon q-points): 19 min on 32 vCPUs (AMD EPYC).", "Together these used 26 vCPU-hours."]}}